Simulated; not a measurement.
{"formula": "CsK2IrH6", "space_group": "Fm-3m", "property": "effective masses", "method": {"name": "r²SCAN without spin–orbit coupling or phonons, as the bare bands' conductivity masses, averaged over each edge's carriers at 300 K", "program": "The DFT code and BoltzTraP2 26.3.1"}, "notes": ["The distance to the next band is the least at one k-point, among the states within 0.1 eV of the edge.", "Spin–orbit coupling on its heavy atoms can change the masses markedly.", "The remaining notes are on the crystal's structure and ground state.", "The gap in r²SCAN is typically 20 to 30% too narrow, by our tests.", "With spin–orbit coupling a gap in r²SCAN is usually too narrow, so it needn't be nearer the real one than the gap without."], "caution": "Some of these results are doubtful; see the notes after them.", "values": {"electron_mass_mₑ": 1.1, "electron_density_of_states_mass_mₑ": 2.1, "effective_density_of_conduction_states_at_300_K_per_cm3": 7.8e+19, "conduction_bottom_at": "X", "distance_to_the_next_conduction_band_eV": 0.2, "hole_mass_mₑ": 27, "hole_density_of_states_mass_mₑ": 46, "effective_density_of_valence_states_at_300_K_per_cm3": 7.8e+21, "valence_top_at": "W", "distance_to_the_next_valence_band_eV": 0.0}, "structure": {"cell": {"a": 8.717}, "sites": [["Cs", "4a", 0, 0, 0], ["K", "8c", 0.25, 0.25, 0.25], ["Ir", "4b", 0.5, 0.5, 0.5], ["H", "24e", 0.3092, 0, 0]], "relaxed_in": "r²SCAN", "starting_structure": "a calculated one from the Alexandria database"}, "ground_state": {"method": "r²SCAN", "program": "dft", "energy_above_hull_meV_per_atom": 43, "magnetic_order": "none"}, "notes_on_the_results": {"notes": ["The valence band comes within 0.02 eV of its top at X too.", "With spin–orbit coupling the valence top is at L, so the holes' masses may differ from these."], "on_the_method": {"known_error": "We have no test on bands as narrow as its holes', whose masses depend strongly on the functional, and whose real carriers often hop as small polarons."}}, "run_times": {"this_property": ["r²SCAN single point with band energies, 4 runs (10 atoms, 4×4×4 k-mesh): from 4 s (bands at 99 k-points) to 11 s (bands at 131 k-points) on 4 vCPUs, summing to 25 s.", "r²SCAN single point with band energies, 2 runs (10 atoms, 4×4×4 k-mesh, bands at 320 k-points): 5 to 8 s each on 16 vCPUs (Intel Xeon).", "BoltzTraP2, band interpolation and Boltzmann transport (10 atoms, 5 bands, 226 irreducible k-points): 6 s on 4 vCPUs (AMD EPYC).", "Together these used 5.5 vCPU-minutes."]}}